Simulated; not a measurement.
{"series": "Knocking atoms off Si(100)-(2×1), with one H on each dimer atom, then modified (H replaced by Br: 2 in the cell, or 1.7 per nm²), along the normal", "what_changes": "the kicked atoms", "about": "These values are gathered from the members' own records, and the series may have further members that aren't given here. A pair of members is compared in the methods that have both. The methods disagree on it if two put it in opposite orders, each by more than any stated margin, and it's otherwise too close to tell if one is within that margin. Signs are counted likewise. A percentage is null where the mean size is within the margin. Agreement between methods doesn't show that they're right.", "quantities": [{"quantity": "the least kick that takes it off, in eV", "methods_and_checks": ["Molecular dynamics in r²SCAN in VASP, on few k-points, with each threshold found to within 3%. Where surfaces are compared, each has one site, chosen for its few bonds to the host, and beside a foreign atom if any is. It needn't be the easiest site. A group's atoms all get the same velocity, and the threshold for a recoil of just one of them could be quite different. A sample was searched again in other functionals. Three thresholds in r²SCAN were checked against electron-beam damage. A threshold's largest part is the energy to free an atom, which was checked by 24 elements' cohesive energies, without zero-point or spin–orbit terms. In r²SCAN those are a mean of 0.36 eV (6%) off, and the differences between elements 0.51 eV (25%), of which 94% have the right sign. The three thresholds meet the marks that were set beforehand, but those differences miss theirs, of 20%, so a comparison between elemental solids is rough."], "members": [{"member": "Br from atom 73, with 1 bond to Si", "r²SCAN": 4.82}, {"member": "SiBr from atom 64, with 3 bonds to Si", "note": "Si leaves. A weaker kick tears the group apart, so this doesn't show how strongly its leading atom is held. Its own record lists doubts.", "r²SCAN": 18.5}]}, {"quantity": "the frozen removal energy, in eV", "methods_and_checks": ["In VASP, on few k-points. The energy to take the kicked atoms far away with every atom frozen, theirs and the slab's, as single points on the r²SCAN structure. The slab and the free atoms are each neutral, and each the lowest that a few starting spins led to. The other methods start from r²SCAN's electronic states, and only rVV10 has long-range dispersion. Nothing relaxes, so it's more than a desorption energy. It can't be measured."], "members": [{"member": "Br from atom 73, with 1 bond to Si", "r²SCAN": 3.66, "r²SCAN+rVV10": 3.78, "PBEsol": 3.86, "RPBE": 3.35, "HSE06": 3.62}, {"member": "SiBr from atom 64, with 3 bonds to Si", "note": "Its own record lists doubts.", "r²SCAN": 6.41, "r²SCAN+rVV10": 6.65, "PBEsol": 6.42, "RPBE": 5.66, "HSE06": 6.48}], "agreement": {"margin": 0.1, "all methods": {"on_each_member's_sign": {"agree": 2, "disagree": 0}, "on_each_pair's_order": {"agree": 1, "disagree": 0}}, "r²SCAN+rVV10 against r²SCAN": {"on_each_member's_sign": {"agree": 2, "disagree": 0}, "on_each_pair's_order": {"agree": 1, "disagree": 0}, "mean_difference": 0.18, "mean_absolute_difference_as_percent_of_the_mean_size": 3.6, "mean_absolute_difference_in_changes_between_members_as_percent_of_their_mean_size": 4.4}, "PBEsol against r²SCAN": {"on_each_member's_sign": {"agree": 2, "disagree": 0}, "on_each_pair's_order": {"agree": 1, "disagree": 0}, "mean_difference": 0.105, "mean_absolute_difference_as_percent_of_the_mean_size": 2.1, "mean_absolute_difference_in_changes_between_members_as_percent_of_their_mean_size": 6.9}, "RPBE against r²SCAN": {"on_each_member's_sign": {"agree": 2, "disagree": 0}, "on_each_pair's_order": {"agree": 1, "disagree": 0}, "mean_difference": -0.53, "mean_absolute_difference_as_percent_of_the_mean_size": 10.5, "mean_absolute_difference_in_changes_between_members_as_percent_of_their_mean_size": 16.0}, "HSE06 against r²SCAN": {"on_each_member's_sign": {"agree": 2, "disagree": 0}, "on_each_pair's_order": {"agree": 1, "disagree": 0}, "mean_difference": 0.015, "mean_absolute_difference_as_percent_of_the_mean_size": 1.1, "mean_absolute_difference_in_changes_between_members_as_percent_of_their_mean_size": 4.0}}}]}